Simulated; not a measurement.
{"formula": "LiZrCoGe", "space_group": "F-43m", "property": "refractive index and optical absorption", "method": {"name": "r²SCAN by independent particles, moved to HSE06's gap, without excitons, local fields, phonons or spin–orbit coupling", "program": "dft", "known_error": "In our tests on 54 crystals with direct gaps over 1.2 eV, it missed the refractive index measured below the gap by 3% on average, while Abbe numbers were about a quarter too high, and absorption near the edge was often only half the measured."}, "notes": ["The onsets share the error of HSE06's gap. In our tests on eight compounds of Cr, Fe, Co or Ni without moments, HSE06's gap was always wider than the measured one, by 0.5 to 2.3 eV, about as much as it lay above plain r²SCAN's.", "Coordinates of k are in the reciprocal axes of the conventional cell.", "The remaining notes are on the crystal's structure and ground state.", "r²SCAN puts the magnetic metals Cr, Fe and Co too low in energy beside many of their compounds, so one that has been made can seem unstable, most of all where that element is among its competing phases.", "In an intermetallic compound, boride, carbide or silicide of a transition metal, the gap in r²SCAN can be too wide as well as too narrow."], "caution": "Some of these results are doubtful; see the notes after them.", "values": {"refractive_index_at_long_wavelengths": 4.1, "electronic_permittivity": 16.8, "refractive_index_at_589_nm": 5.15, "abbe_number": null, "onset_of_direct_absorption_at_1_per_μm_eV": 2.44, "onset_above_band_gap_eV": 0.72, "onset_of_direct_absorption_at_10_per_μm_eV": 2.5, "direct_absorption_at_589_nm_per_μm": 0, "efficiency_of_an_ideal_solar_cell_0.5_μm_thick_by_direct_absorption_percent": 8.9}, "structure": {"cell": {"a": 6.01}, "sites": [["Li", "4a", 0, 0, 0], ["Zr", "4c", 0.25, 0.25, 0.25], ["Co", "4b", 0.5, 0.5, 0.5], ["Ge", "4d", 0.75, 0.75, 0.75]], "relaxed_in": "r²SCAN", "starting_structure": "a calculated one from the Open Quantum Materials Database"}, "ground_state": {"method": "r²SCAN", "program": "dft", "energy_above_hull_meV_per_atom": 30, "magnetic_order": "none"}, "notes_on_the_results": {"notes": ["Every transition is moved up by 0.50 eV, which makes the least direct gap 2.44 eV, as in HSE06. The band gap in HSE06 is 1.72 eV, and without phonons nothing is absorbed between the two.", "The transition across r²SCAN's least direct gap, at a point near k = (1, 0.33, 0), is weak: its Kane energy 2|p|²/m is 0.51 eV, as a mean over polarisations. The first transition at that point whose mean Kane energy is 1 eV or more lies 1.06 eV higher. But absorption is strong just above that gap, so the transition across the least direct gap doesn't describe the edge.", "Up to 9 eV, the mean ε₂, smoothed by 0.1 eV, has 5 peaks, of which the lowest in energy and the most prominent are 37 at 2.7 eV, 38 at 3.6 eV, 20 at 4.7 eV and 8.7 at 8.0 eV.", "The index rises by 2.6443 from 656 to 486 nm, for an Abbe number of 1.6, which doesn't count, since the crystal absorbs at or near those wavelengths.", "Sunlight (AM1.5G) offers 21.9 mA/cm² above the band gap of 1.72 eV, of which a film 500 nm thick on a mirror, with no reflection at its front, absorbs 6.9 by direct transitions. With only the radiative loss of a perfect absorber with that gap, a film's efficiency would be 8.9%. With so indirect a gap a real film also absorbs with a phonon's help, as silicon does, and could be far more efficient."]}, "run_times": {"this_property": ["HSE06 single point with band energies (4 atoms, 7×7×7 k-mesh, bands at 6 k-points): 13 s on 16 vCPUs (Intel Xeon).", "r²SCAN single point with independent-particle optics (4 atoms, 7×7×7 k-mesh, 46 bands, k·p interpolation between the k-points): 23 s on 4 vCPUs (Intel Xeon).", "r²SCAN single point with independent-particle optics (4 atoms, 7×7×7 k-mesh, 1 k-point for the optics, 17 empty bands): 9 s on 4 vCPUs (Intel Xeon).", "Together these used 5.6 vCPU-minutes."]}}